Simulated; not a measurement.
{"formula": "Cr2Se3", "space_group": "C2/m", "property": "magnetic ground state among collinear orders", "method": {"name": "r²SCAN", "program": "dft", "known_error": "On metals of V to Ni other than oxides and halides in our tests, it told rightly whether a magnet has a net moment or is an antiferromagnet in 82 of 96, made strong magnets' net moments 14% too large on average, and gave moments to 13 of 22 that have no magnetic order. Its competing phases and elements may have used any of our builds. Put on one zero, their energies agreed within 0.13 meV per atom in nine of ten, but about one magnetic run in fifty ended in another state."}, "notes": ["The moments are spins alone, and a site's is that within a sphere whose radius is about 0.4 of its atom's shortest bond.", "A label such as Cr1 counts that element's sites, in the structure's order.", "The polarisation is averaged over about 0.1 eV.", "Without a U, r²SCAN can turn an insulating sulfide or selenide with moments into a metal, as r²SCAN did GaV₄S₈ in our tests, though most such metals had no gap in HSE06 either.", "r²SCAN can give a metal moments that are too large, or that the real one lacks, and can choose the wrong order.", "r²SCAN's large moments on Cr made several metals' volumes over 5% too large in our tests."], "caution": "Some of these results are doubtful; see the notes after them.", "structure": {"cell": {"a": 13.248, "b": 3.677, "c": 8.457, "beta": 103.65}, "sites": [["Cr", "4i", 0.1435, 0, 0.3315], ["Cr", "4i", 0.3333, 0, 0.1597], ["Se", "4i", 0.139, 0, 0.0262], ["Se", "4i", 0.2089, 0, 0.6438], ["Se", "4i", 0.4808, 0, 0.6762]], "relaxed_in": "r²SCAN", "starting_structure": "a calculated one from the Open Quantum Materials Database"}, "values": {"magnetic_order": "ferromagnetic", "kind_of_order_is_decided_in_this_method": true, "net_moment_μB_per_formula_unit": 6.0, "magnetisation_T": 0.7, "site_moments_μB": {"Cr1": 3.03, "Cr2": 3.07, "Se1": -0.18, "Se2": -0.14, "Se3": -0.28}, "spin_polarisation_at_fermi_level_percent": 100, "whole_band_gap_of_the_insulating_spin_eV": 1.21, "list_of_orders": [{"order": "parallel spins", "energy_meV_per_magnetic_atom": 0}, {"order": "spins opposed in all of the Cr1–Cr2 pairs at 3.19 Å, none of the Cr2–Cr2 pairs at 3.57 Å, none of the Cr1–Cr1 pairs at 3.96 Å, all of the Cr1–Cr2 pairs at 4.62 Å and all at 4.87 Å", "energy_meV_per_magnetic_atom": 51}, {"order": "spins opposed in none of the Cr1–Cr2 pairs at 3.19 Å, all of the Cr2–Cr2 pairs at 3.57 Å, none of the Cr1–Cr1 pairs at 3.96 Å, half of the Cr1–Cr2 pairs at 4.62 Å and none at 4.87 Å", "energy_meV_per_magnetic_atom": 55}]}, "ground_state": {"method": "r²SCAN", "program": "dft", "energy_above_hull_meV_per_atom": 54}, "notes_on_the_results": {"notes": ["By their coarse meshes of k-points, the list's energies can be several meV off.", "The crystal lies 54 meV per atom above another structure of this formula, a measured one (COD 1527062) in space group R-3.", "This is the lowest state found from 25 collinear starts. The list's distances and energies, per Cr, are from rougher runs with fewer k-points, on the structure relaxed from parallel spins. With the two compared states relaxed and with the full k-points, the best other state lies 28 meV per Cr higher. The list leaves out further states, from +58 up.", "The best other state, which lay at +51 meV per Cr in the rougher runs, has relaxed into a structure that differs from the ground state's by a strain of up to 1.2% and shifts of up to 0.12 Å. A start with parallel spins that is relaxed from there reaches no clearly lower form.", "It is a half-metal, with its gap in the minority spin."]}}